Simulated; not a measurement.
{"series": "β-Hydride elimination from NEt2 in Sn(NEt2)Z3, in the gas", "what_changes": "the ligand Z, which stays", "about": "These values are gathered from the members' own records, and the series may have further members that aren't given here. A pair of members is compared in the methods that have both. The methods disagree on it if two put it in opposite orders, each by more than any stated margin, and it's otherwise too close to tell if one is within that margin. Signs are counted likewise. A percentage is null where the mean size is within the margin. Agreement between methods doesn't show that they're right.", "quantities": [{"quantity": "the reaction's enthalpy at 298 K, in kJ/mol", "methods_and_checks": ["Single points, in Gaussian bases, on PBE0-D3(BJ) structures, with shared vibrational and spin–orbit terms. CCSD(T) is in a triple-zeta basis, with MP2's correction to quadruple zeta. A member may never have been made. The check that follows covers only the members that are marked as within it. On 16 measured enthalpies of reductive elimination (of H2, CH4, SiH4 or a halogen, mostly from groups 13 and 14), ωB97M-V is off by a mean of 11 kJ/mol (3.7%), and passes the marks that were set beforehand."], "members": [{"member": "SnH3(NEt2) (Z = H)", "ωB97M-V": 57.2, "PBE0-D3(BJ)": 63.1, "r²SCAN-D4": 56.0, "ωB97M(2)": 59.2, "CCSD(T)": 59.3}, {"member": "SnMe3(NEt2) (Z = Me)", "ωB97M-V": 72.2, "PBE0-D3(BJ)": 76.5, "r²SCAN-D4": 69.8, "ωB97M(2)": 73.4, "CCSD(T)": 74.2}, {"member": "SnCl3(NEt2) (Z = Cl)", "ωB97M-V": 83.6, "PBE0-D3(BJ)": 90.2, "r²SCAN-D4": 84.7, "ωB97M(2)": 87.6, "CCSD(T)": 87.2}, {"member": "Sn(NEt2)4 (Z = NEt2, diethylamido)", "ωB97M-V": 79.0, "PBE0-D3(BJ)": 81.4, "r²SCAN-D4": 74.1, "ωB97M(2)": 78.4}], "agreement": {"margin": 4.0, "all methods": {"on_each_member's_sign": {"agree": 4, "disagree": 0}, "on_each_pair's_order": {"agree": 6, "disagree": 0}}, "PBE0-D3(BJ) against ωB97M-V": {"on_each_member's_sign": {"agree": 4, "disagree": 0}, "on_each_pair's_order": {"agree": 6, "disagree": 0}, "mean_difference": 4.8, "mean_absolute_difference_as_percent_of_the_mean_size": 6.6, "mean_absolute_difference_in_changes_between_members_as_percent_of_their_mean_size": 16.5}, "r²SCAN-D4 against ωB97M-V": {"on_each_member's_sign": {"agree": 4, "disagree": 0}, "on_each_pair's_order": {"agree": 6, "disagree": 0}, "mean_difference": -1.85, "mean_absolute_difference_as_percent_of_the_mean_size": 3.3, "mean_absolute_difference_in_changes_between_members_as_percent_of_their_mean_size": 22.3}, "ωB97M(2) against ωB97M-V": {"on_each_member's_sign": {"agree": 4, "disagree": 0}, "on_each_pair's_order": {"agree": 6, "disagree": 0}, "mean_difference": 1.65, "mean_absolute_difference_as_percent_of_the_mean_size": 2.7, "mean_absolute_difference_in_changes_between_members_as_percent_of_their_mean_size": 17.0}, "CCSD(T) against ωB97M-V": {"on_each_member's_sign": {"agree": 3, "disagree": 0}, "on_each_pair's_order": {"agree": 3, "disagree": 0}, "mean_difference": 2.57, "mean_absolute_difference_as_percent_of_the_mean_size": 3.6, "mean_absolute_difference_in_changes_between_members_as_percent_of_their_mean_size": 6.1}}}, {"quantity": "the saddle point's enthalpy over the separate reactants at 298 K, in kJ/mol", "methods_and_checks": ["Single points, in Gaussian bases, on PBE0-D3(BJ) structures, with shared vibrational and spin–orbit terms. CCSD(T) is in a triple-zeta basis, with MP2's correction to quadruple zeta. A member may never have been made. The check that follows covers only the members that are marked as within it. A check on 9 measured activation energies (of β-hydride elimination from alkyls of B, Al and Ga, and of the decay of SiH4, Si2H6 and GeH4) missed its marks, as only 5 gave a saddle in PBE0. With ωB97M-V added for such saddles, 9 of the same cases give one, and ωB97M-V is off by a mean of 10 kJ/mol (6.3%), and most on Si2H6, whose saddle lies under its products. Its changes between like molecules are 83% off, and too few are clear for a verdict."], "members": [{"member": "SnH3(NEt2) (Z = H)", "ωB97M-V": 247.5, "PBE0-D3(BJ)": 238.1, "r²SCAN-D4": 226.5, "ωB97M(2)": 251.8, "CCSD(T)": 250.8}, {"member": "SnMe3(NEt2) (Z = Me)", "ωB97M-V": 244.7, "PBE0-D3(BJ)": 235.1, "r²SCAN-D4": 221.0, "ωB97M(2)": 247.4, "CCSD(T)": 246.7}, {"member": "SnCl3(NEt2) (Z = Cl)", "ωB97M-V": 222.6, "PBE0-D3(BJ)": 213.7, "r²SCAN-D4": 200.8, "ωB97M(2)": 226.1, "CCSD(T)": 226.7}, {"member": "Sn(NEt2)4 (Z = NEt2, diethylamido)", "ωB97M-V": 214.6, "PBE0-D3(BJ)": 204.9, "r²SCAN-D4": 185.6, "ωB97M(2)": 212.2}], "agreement": {"margin": 4.0, "all methods": {"on_each_member's_sign": {"agree": 4, "disagree": 0}, "on_each_pair's_order": {"agree": 5, "disagree": 0, "too_close_to_tell": 1}}, "PBE0-D3(BJ) against ωB97M-V": {"on_each_member's_sign": {"agree": 4, "disagree": 0}, "on_each_pair's_order": {"agree": 5, "disagree": 0, "too_close_to_tell": 1}, "mean_difference": -9.4, "mean_absolute_difference_as_percent_of_the_mean_size": 4.0, "mean_absolute_difference_in_changes_between_members_as_percent_of_their_mean_size": 2.2}, "r²SCAN-D4 against ωB97M-V": {"on_each_member's_sign": {"agree": 4, "disagree": 0}, "on_each_pair's_order": {"agree": 5, "disagree": 0, "too_close_to_tell": 1}, "mean_difference": -23.9, "mean_absolute_difference_as_percent_of_the_mean_size": 10.3, "mean_absolute_difference_in_changes_between_members_as_percent_of_their_mean_size": 21.4}, "ωB97M(2) against ωB97M-V": {"on_each_member's_sign": {"agree": 4, "disagree": 0}, "on_each_pair's_order": {"agree": 5, "disagree": 0, "too_close_to_tell": 1}, "mean_difference": 2.03, "mean_absolute_difference_as_percent_of_the_mean_size": 1.4, "mean_absolute_difference_in_changes_between_members_as_percent_of_their_mean_size": 17.3}, "CCSD(T) against ωB97M-V": {"on_each_member's_sign": {"agree": 3, "disagree": 0}, "on_each_pair's_order": {"agree": 2, "disagree": 0, "too_close_to_tell": 1}, "mean_difference": 3.13, "mean_absolute_difference_as_percent_of_the_mean_size": 1.3, "mean_absolute_difference_in_changes_between_members_as_percent_of_their_mean_size": 8.4}}}]}